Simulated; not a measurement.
{"formula": "K5LiBi2", "space_group": "P6_3/mmc", "property": "effective masses", "method": {"name": "r²SCAN+rVV10 without spin–orbit coupling or phonons, as the bare bands' conductivity masses, averaged over each edge's carriers at 300 K", "program": "The DFT code and BoltzTraP2 26.3.1"}, "notes": ["A carrier's mass is the harmonic mean over directions.", "The distance to the next band is the least at one k-point, among the states within 0.1 eV of the edge.", "The remaining notes are on the crystal's structure and ground state.", "The ground state's two gaps alone don't show whether spin–orbit coupling has inverted the bands.", "Without spin–orbit coupling, the gap in r²SCAN+rVV10 of a compound of Pb, Bi or Po can be far wider than the real one, as it is in PbTe and Bi₂Te₃.", "With spin–orbit coupling a gap in r²SCAN+rVV10 is usually too narrow, unless the bands are inverted, so it needn't be nearer the real one than the gap without."], "caution": "Some of these results are doubtful; see the notes after them.", "values": {"electron_mass_mₑ": 0.15, "electron_masses_by_direction_mₑ": {"in the ab plane": 0.15, "along c": 0.14}, "electron_density_of_states_mass_mₑ": 0.14, "effective_density_of_conduction_states_at_300_K_per_cm3": 1.3e+18, "conduction_bottom_at": "Γ", "distance_to_the_next_conduction_band_eV": 0.82, "hole_mass_mₑ": 3.3, "hole_masses_by_direction_mₑ": {"in the ab plane": 2.4, "along c": 11}, "hole_density_of_states_mass_mₑ": 9.7, "effective_density_of_valence_states_at_300_K_per_cm3": 7.6e+20, "valence_top_at": "M", "distance_to_the_next_valence_band_eV": 0.0}, "structure": {"cell": {"a": 6.117, "c": 20.677}, "sites": [["K", "2c", "1/3", "2/3", 0.25], ["K", "4e", 0, 0, 0.1349], ["K", "4f", "1/3", "2/3", 0.0517], ["Li", "2d", "1/3", "2/3", 0.75], ["Bi", "4f", "1/3", "2/3", 0.6218]], "relaxed_in": "r²SCAN+rVV10", "starting_structure": "a calculated one from the Alexandria database"}, "ground_state": {"method": "r²SCAN+rVV10", "program": "dft", "energy_above_hull_meV_per_atom": 23, "magnetic_order": "none"}, "notes_on_the_results": {"notes": ["Spin–orbit coupling, which is left out, takes much of HSE06's gap, so the real masses may be far from these, and even several times lighter.", "Spin–orbit coupling may invert these bands, which would make these masses false.", "With spin–orbit coupling the valence top is at Γ, so the holes' masses may differ from these."], "on_the_method": {"known_error": "We have no test on bands as narrow as its holes', whose masses depend strongly on the functional, and whose real carriers often hop as small polarons."}}, "run_times": {"this_property": ["r²SCAN+rVV10 single point with band energies, 6 runs (16 atoms, 50 k-points): from 9 s (bands at 16 k-points) to 51 s (bands at 320 k-points) on 16 vCPUs (Intel Xeon), summing to 2.9 min.", "BoltzTraP2, band interpolation and Boltzmann transport (16 atoms, 11 bands, 271 irreducible k-points): 8 s on 4 vCPUs (Intel Xeon).", "Together these used 47 vCPU-minutes."]}}